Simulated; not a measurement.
{"formula": "Ba3ScBi3", "space_group": "P2_1/c", "property": "surface energy and band edges", "of": {"face": "(0 1 0)", "termination": "2 Ba, with Ba at 0.50 Å beneath it as cut"}, "method": {"name": "r²SCAN+rVV10 on a slab", "program": "dft"}, "notes": ["The slab is bare and stoichiometric. A learned potential (PET-OMat) chose its cut and starting positions, from which r²SCAN+rVV10 relaxed it, with its middle held.", "The values leave out spin–orbit coupling.", "The remaining notes are on the crystal's structure and ground state.", "Without spin–orbit coupling, the gap in r²SCAN+rVV10 of a compound of Pb, Bi or Po can be far wider than the real one, as it is in PbTe and Bi₂Te₃.", "With spin–orbit coupling a gap in r²SCAN+rVV10 is usually too narrow, so it needn't be nearer the real one than the gap without."], "caution": "Some of these results are doubtful; see the notes after them.", "values": {"surface_energy_J_per_m2": null, "ionisation_energy_eV": null, "electron_affinity_eV": null}, "structure": {"cell": {"a": 9.885, "b": 8.745, "c": 13.877, "beta": 99.38}, "sites": [["Ba", "4e", 0.0954, 0.2365, 0.0834], ["Ba", "4e", 0.2171, 0.7378, 0.2239], ["Ba", "4e", 0.4024, 0.1798, 0.8819], ["Sc", "4e", 0.3231, 0.5803, 0.9624], ["Bi", "4e", 0.1034, 0.0746, 0.3406], ["Bi", "4e", 0.2458, 0.6091, 0.4938], ["Bi", "4e", 0.4373, 0.0807, 0.6401]], "relaxed_in": "r²SCAN+rVV10", "starting_structure": "a guess, made by putting other elements into another crystal's structure, and relaxing or resizing it with learned potentials", "slab": {"atoms": 84, "thickness_A": 26.2, "surface_cell": {"a": 9.89, "b": 13.88, "gamma": 99.4}}}, "ground_state": {"method": "r²SCAN+rVV10", "program": "dft", "energy_above_hull_meV_per_atom": 0, "magnetic_order": "none"}, "notes_on_the_results": {"notes": ["More than 3.5 Å below the face, neighbouring atoms move 0.6 Å against each other as the slab relaxes, so it may no longer be a piece of this crystal. So its figures are unreliable, and none is given as a value.", "The cut breaks 13.3 Ba–Bi (3.52 to 4.12 Å) and 1.5 Sc–Bi (2.87 Å) bonds per nm², besides 4.4 Ba–Sc (3.67 to 3.81 Å) and 1.5 Ba–Ba (4.31 Å) contacts, for the two new faces together.", "The remaining notes are on the crystal's structure and ground state.", "The ground state's band edges weren't searched for again with spin–orbit coupling, so its gap with that may be too wide."], "on_the_method": {"known_error": "None applies, since it gives no value."}}, "run_times": {"this_property": ["The learned potential PET-OMat, first guess at the structure, which DFT may not use (28 atoms): 15 s on 4 vCPUs (AMD EPYC).", "The learned potential PET-OMat, screening and relaxations of candidate slabs, 3 runs (at most 128 atoms): from 56 s (1 face) to 6.6 min (14 faces) on 16 vCPUs, summing to 9.4 min.", "r²SCAN+rVV10 relaxation in a fixed cell, 8 runs (cell with vacuum): from 34 s (28 atoms, 4 k-points, 5 steps) to 4.3 min (84 atoms, 6 k-points, 6 steps) on 16 vCPUs, summing to 13 min.", "r²SCAN+rVV10 single point, 14 runs: from 8 s (28 atoms, 18 k-points) to 2.4 min (84 atoms, 9 k-points, cell with vacuum) on 16 vCPUs, summing to 11 min.", "r²SCAN+rVV10 single point with band energies, 6 runs: from 12 s (28 atoms, 18 k-points, bands at 1 k-point) to 8.7 min (84 atoms, 9 k-points, bands at 14 k-points, cell with vacuum) on 16 vCPUs, summing to 23 min.", "HSE06 single point with band energies (28 atoms, 4 k-points, bands at 3 k-points): 37 s on 32 vCPUs (Intel Xeon).", "HSE06 single point, 3 runs (cell with vacuum): from 67 s (28 atoms, 4 k-points) to 5.6 min (56 atoms, 4 k-points) on 16 vCPUs, summing to 9.6 min.", "Together these used 18 vCPU-hours.", "These runs were for 4 cuts of its faces together."]}}